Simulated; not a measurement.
{"material": "amorphous SiO₂/largely crystalline HfO₂ with an oxide layer of 75% Pa and 25% B", "family": "dipole layers between amorphous silica and largely crystalline hafnia", "design": {"dopant": "B", "codopant": "Pa", "share": 75}, "added_cations_1e14_per_cm2": {"B": 1.81, "Pa": 5.44}, "method": "Learned potentials made this structure. NEP89 quenched the two films, and PET-MAD relaxed them, and then, with every mass set to 25 u, melted the middle of the stack at 5000 K, held it at 3200 K for 4.5 ps, cooled it to 1400 K in 9 ps and then to 100 K, and relaxed it. r²SCAN at 500 eV (PAW, Γ point, dipole correction) then relaxed it for up to 12 steps, towards 0.12 eV/Å. Atoms tagged 0 stayed where the potentials put them, and those tagged 2 moved as one body. The undoped stacks' and crystalline oxides' values were calculated beforehand in the DFT code, with the same PAW files. A threshold shift is the vacuum step of a blank, which is the same stack with a layer of HfO₂, less this stack's.", "check_against_measurements": "This method missed its check: for six elements, differences between mean shifts were 0.32 V off, where 0.25 was allowed and predicting no change gives 0.44. That supports a large change's direction, and not its size. The other quantities are unchecked. No measured shift was compared for B. No measured shift was compared for Pa.", "limits": "There is no silicon channel, gate metal or fixed charge, and the layer was put at the interface by hand. The potentials have no explicit long-range electrostatics. PET-MAD's energies favour large dipoles more than r²SCAN's do, so it probably exaggerates differences between layers. The slab's free faces can set its gap. The melt's height is fixed by an assumed volume for each oxide, which the added thickness mostly repeats.", "note": "This is one small glass. Its step scatters from glass to glass by 0.6 to 1.2 V, depending on the layer, so only the mean of many is a prediction. A state's shares are as the DFT code divides it among the atoms, and another division would give other shares.", "zero_of_the_shifts": "The blank only adds HfO₂ to HfO₂, which should shift nothing, yet its vacuum step lies 0.26 ± 0.05 V from that of the stack with no layer, for an unknown cause. So the zero of these shifts is unsure by about that much, and those from the blank were mostly more negative than the measured ones. This layer's mean shift is negative from the blank and positive from the stack with no layer, so the calculation doesn't show which way it moves a threshold.", "threshold_shift_of_all_cells_V": {"mean": -0.244, "standard_error": 0.064, "cells": 126, "mean_from_the_stack_with_no_layer": 0.022}, "r2SCAN": {"vacuum_step_hafnia_less_silica_eV": -2.058, "slab_gap_eV": 2.509, "highest_filled_state_shares": {"Si": 0.0, "O": 0.94, "Hf": 0.03, "Pa": 0.02, "B": 0.0}, "lowest_empty_state_shares": {"Si": 0.0, "O": 0.11, "Hf": 0.02, "Pa": 0.88, "B": 0.0}, "threshold_shift_V": 0.037, "largest_force_left_eV_per_angstrom": 0.079, "dopants": {"B": {"effective_coordination_number": 2.98, "oxygen_bond_angstrom": 1.371, "share_of_its_oxygens_on_Si": 0.83, "share_of_its_oxygens_on_Hf": 0.17}, "Pa": {"effective_coordination_number": 4.84, "oxygen_bond_angstrom": 2.155, "share_of_its_oxygens_on_Si": 0.19, "share_of_its_oxygens_on_Hf": 0.78}}, "Si_O_Si_bridges": 40, "oxygens_on_one_Si": 16, "O_O_bonds": 0}, "structure_from_the_learned_potentials": {"cell_angstrom": [10.5, 10.5, 30.0], "elements": "Si O Si O Si O Si Si O O O Si O Si O O O Si O O O O Si O Si O O O O Si O O O O O O Si Si Si Si Si O O O O O Si O O O O O O O O O Si O O O Si Si O O O Si O Si O O Si Si O O Hf Hf O O Hf O Hf O O O O Hf Hf O Hf O Hf O O Hf O O O O O Hf O Hf O O O O Hf O O O O Hf O O Hf O O Hf Hf O O Hf O Hf Hf O Hf O O O Hf O O O Hf O O O O O O Hf Hf O O O O O O O Pa O O O O Pa Pa O O O Pa O Pa B O Pa O O B O", "tags": "01010000111111011111110110011001001011101000011110000010000101001101001012122112212112211222111221112121111122121111221112221212122122122212122211111111111111111111111111", "positions_angstrom": [[3.743, 9.258, 7.497], [6.939, 0.019, 12.588], [0.996, 9.025, 6.656], [6.01, 2.711, 11.059], [5.669, 6.847, 7.664], [3.729, 0.395, 7.711], [1.188, 6.043, 6.336], [9.689, 3.949, 6.105], [3.23, 8.157, 16.814], [7.58, 7.165, 16.208], [9.098, 8.834, 12.542], [8.7, 1.255, 9.531], [1.363, 7.519, 10.397], [0.131, 1.552, 13.471], [6.398, 7.084, 9.089], [4.074, 0.636, 15.864], [4.237, 4.643, 13.328], [4.226, 3.54, 14.497], [3.505, 1.745, 10.983], [8.716, 10.457, 10.486], [4.052, 7.056, 12.189], [1.491, 1.25, 12.598], [3.985, 4.706, 6.458], [10.057, 6.723, 12.043], [3.613, 5.448, 12.074], [5.349, 4.508, 5.532], [6.988, 3.467, 7.366], [8.654, 2.659, 10.343], [3.532, 9.892, 12.283], [10.188, 5.199, 8.771], [9.614, 4.097, 7.732], [9.364, 0.891, 12.761], [8.946, 6.193, 9.055], [3.477, 3.138, 6.696], [0.349, 4.955, 10.225], [4.702, 2.614, 8.778], [3.69, 8.428, 13.09], [7.38, 7.741, 17.707], [4.527, 2.899, 10.406], [4.295, 1.884, 7.393], [7.46, 3.435, 11.156], [2.595, 9.152, 6.348], [4.532, 5.652, 7.708], [8.241, 4.316, 5.4], [0.747, 9.041, 8.267], [4.018, 4.443, 10.795], [0.827, 6.198, 11.196], [7.921, 7.378, 11.163], [4.963, 2.207, 13.907], [8.18, 1.117, 6.361], [0.695, 7.567, 5.989], [9.844, 1.242, 8.371], [0.072, 10.287, 6.168], [0.232, 5.026, 5.519], [1.747, 10.201, 10.443], [2.716, 5.594, 5.933], [6.854, 4.629, 6.214], [5.634, 1.477, 6.581], [7.288, 1.22, 8.772], [8.002, 3.449, 12.668], [9.772, 1.103, 6.719], [8.461, 10.266, 12.088], [5.046, 8.304, 7.161], [3.22, 8.6, 8.89], [7.217, 4.914, 10.524], [7.6, 6.37, 9.94], [6.85, 6.189, 6.724], [1.743, 8.84, 9.546], [0.929, 5.877, 7.947], [10.278, 2.436, 5.921], [2.571, 0.536, 11.593], [7.044, 1.832, 7.276], [7.088, 8.341, 20.448], [3.083, 3.009, 22.588], [2.838, 10.249, 17.209], [1.834, 6.501, 24.174], [5.938, 4.756, 24.598], [0.51, 3.633, 18.538], [4.885, 2.164, 17.224], [0.688, 4.752, 24.6], [1.835, 3.003, 24.174], [4.679, 1.676, 20.921], [8.332, 3.003, 22.588], [6.88, 0.39, 19.974], [3.041, 9.591, 19.162], [9.746, 8.251, 23.07], [7.084, 3.004, 24.174], [3.39, 6.215, 15.215], [3.122, 2.991, 20.353], [0.69, 8.252, 24.594], [4.497, 8.255, 23.07], [5.612, 10.005, 22.784], [4.373, 4.598, 21.03], [8.048, 2.652, 17.304], [8.87, 5.088, 14.066], [0.69, 1.254, 24.597], [8.332, 6.506, 22.587], [0.156, 10.035, 19.146], [9.601, 5.427, 20.584], [1.661, 7.431, 15.538], [3.131, 4.757, 24.546], [3.392, 6.309, 20.482], [0.36, 6.5, 22.784], [9.326, 1.129, 17.454], [1.619, 1.416, 17.49], [1.654, 7.338, 19.958], [8.63, 9.712, 20.148], [9.531, 0.985, 20.889], [0.362, 3.004, 22.784], [3.081, 10.003, 22.586], [2.007, 4.766, 20.352], [9.747, 4.752, 23.071], [10.184, 6.418, 17.609], [4.756, 0.457, 18.26], [0.065, 1.68, 19.123], [7.521, 6.395, 18.604], [8.382, 1.257, 24.546], [1.833, 10.002, 24.171], [9.246, 6.004, 15.792], [1.721, 1.409, 20.373], [5.89, 8.413, 17.922], [9.747, 1.254, 23.07], [5.939, 1.254, 24.599], [7.083, 6.504, 24.173], [5.364, 9.468, 19.555], [3.132, 8.254, 24.544], [0.528, 5.678, 19.208], [3.131, 1.255, 24.539], [4.283, 8.234, 20.933], [8.378, 4.755, 24.542], [4.497, 4.755, 23.071], [6.649, 1.748, 16.141], [8.382, 8.254, 24.546], [8.331, 10.005, 22.589], [7.807, 6.328, 20.534], [5.611, 3.004, 22.785], [3.082, 6.504, 22.587], [5.94, 8.256, 24.597], [9.176, 4.013, 16.493], [0.358, 10.003, 22.784], [9.848, 8.377, 21.007], [4.499, 1.254, 23.068], [7.085, 10.004, 24.175], [5.611, 6.506, 22.783], [4.914, 8.824, 14.105], [7.776, 9.988, 15.222], [10.114, 7.804, 15.158], [8.653, 2.748, 19.298], [4.912, 4.0, 15.934], [2.277, 8.228, 13.868], [5.799, 0.288, 14.394], [2.702, 3.183, 15.034], [1.11, 9.299, 16.544], [0.209, 0.901, 14.946], [8.457, 8.94, 18.105], [6.85, 2.576, 20.501], [1.301, 3.697, 16.516], [1.987, 5.55, 12.102], [0.806, 5.441, 15.389], [6.928, 4.587, 20.822], [9.604, 9.786, 16.043], [2.288, 5.432, 17.541], [1.572, 9.506, 20.554], [9.045, 3.911, 13.454], [3.57, 3.118, 18.425], [4.315, 6.221, 16.912], [4.585, 6.257, 18.89], [6.308, 3.013, 18.416], [9.031, 7.623, 11.923], [10.221, 3.148, 13.645]]}, "structure_after_r2SCAN": {"cell_angstrom": [10.5, 10.5, 30.0], "elements": "Si O Si O Si O Si Si O O O Si O Si O O O Si O O O O Si O Si O O O O Si O O O O O O Si Si Si Si Si O O O O O Si O O O O O O O O O Si O O O Si Si O O O Si O Si O O Si Si O O Hf Hf O O Hf O Hf O O O O Hf Hf O Hf O Hf O O Hf O O O O O Hf O Hf O O O O Hf O O O O Hf O O Hf O O Hf Hf O O Hf O Hf Hf O Hf O O O Hf O O O Hf O O O O O O Hf Hf O O O O O O O Pa O O O O Pa Pa O O O Pa O Pa B O Pa O O B O", "tags": "01010000111111011111110110011001001011101000011110000010000101001101001012122112212112211222111221112121111122121111221112221212122122122212122211111111111111111111111111", "positions_angstrom": [[3.743, 9.258, 7.497], [7.144, -0.077, 12.58], [0.996, 9.025, 6.656], [6.075, 2.665, 11.048], [5.669, 6.847, 7.664], [3.729, 0.395, 7.711], [1.188, 6.043, 6.336], [9.689, 3.949, 6.105], [3.417, 7.824, 16.862], [7.758, 6.834, 16.241], [9.302, 8.768, 12.454], [8.706, 1.247, 9.514], [1.381, 7.488, 10.4], [0.299, 1.506, 13.414], [6.398, 7.084, 9.089], [4.426, 0.388, 15.882], [4.297, 4.393, 13.272], [4.367, 3.254, 14.418], [3.609, 1.628, 10.962], [8.776, 10.419, 10.426], [4.242, 6.876, 12.149], [1.688, 1.13, 12.64], [3.985, 4.706, 6.458], [10.097, 6.592, 12.027], [3.7, 5.301, 12.058], [5.349, 4.508, 5.532], [6.988, 3.467, 7.366], [8.691, 2.647, 10.324], [3.622, 9.691, 12.088], [10.188, 5.199, 8.771], [9.614, 4.097, 7.732], [9.571, 0.806, 12.679], [8.946, 6.193, 9.055], [3.477, 3.138, 6.696], [0.391, 4.914, 10.2], [4.702, 2.614, 8.778], [3.881, 8.3, 12.949], [7.696, 7.429, 17.753], [4.587, 2.818, 10.398], [4.295, 1.884, 7.393], [7.506, 3.42, 11.143], [2.595, 9.152, 6.348], [4.532, 5.652, 7.708], [8.241, 4.316, 5.4], [0.747, 9.041, 8.267], [4.056, 4.346, 10.757], [0.897, 6.134, 11.179], [7.967, 7.352, 11.177], [5.176, 1.955, 13.863], [8.18, 1.117, 6.361], [0.695, 7.567, 5.989], [9.844, 1.242, 8.371], [0.072, 10.287, 6.168], [0.232, 5.026, 5.519], [1.731, 10.18, 10.43], [2.716, 5.594, 5.933], [6.854, 4.629, 6.214], [5.634, 1.477, 6.581], [7.288, 1.22, 8.772], [8.086, 3.41, 12.647], [9.772, 1.103, 6.719], [8.647, 10.194, 12.02], [5.046, 8.304, 7.161], [3.22, 8.6, 8.89], [7.238, 4.905, 10.539], [7.601, 6.365, 9.942], [6.85, 6.189, 6.724], [1.741, 8.815, 9.54], [0.929, 5.877, 7.947], [10.278, 2.436, 5.921], [2.675, 0.418, 11.544], [7.044, 1.832, 7.276], [7.599, 7.963, 20.478], [3.57, 2.576, 22.567], [3.2, 9.946, 17.212], [2.321, 6.068, 24.153], [6.425, 4.323, 24.577], [0.912, 3.269, 18.462], [5.246, 1.904, 17.232], [1.175, 4.319, 24.58], [2.322, 2.57, 24.153], [5.152, 1.189, 20.899], [8.82, 2.57, 22.567], [7.367, 0.035, 19.942], [3.469, 9.308, 19.202], [10.233, 7.818, 23.049], [7.572, 2.571, 24.154], [3.68, 6.056, 15.114], [3.556, 2.563, 20.374], [1.177, 7.819, 24.573], [4.984, 7.822, 23.049], [6.099, 9.572, 22.764], [4.854, 4.179, 21.006], [8.437, 2.352, 17.292], [9.008, 4.959, 14.099], [1.177, 0.821, 24.576], [8.819, 6.074, 22.566], [0.625, 9.634, 19.071], [10.065, 5.057, 20.541], [1.942, 7.245, 15.427], [3.618, 4.324, 24.525], [3.886, 5.894, 20.45], [0.847, 6.067, 22.764], [9.652, 0.79, 17.468], [1.974, 0.992, 17.553], [2.156, 6.927, 19.891], [9.074, 9.326, 20.088], [10.01, 0.556, 20.852], [0.85, 2.571, 22.763], [3.568, 9.57, 22.565], [2.475, 4.354, 20.327], [10.234, 4.319, 23.05], [10.601, 5.922, 17.574], [5.181, 0.134, 18.209], [0.538, 1.324, 19.074], [7.952, 6.066, 18.605], [8.869, 0.824, 24.525], [2.32, 9.569, 24.15], [9.493, 5.803, 15.803], [2.129, 1.047, 20.379], [6.222, 8.084, 18.052], [10.234, 0.821, 23.049], [6.426, 0.821, 24.578], [7.57, 6.071, 24.152], [5.73, 9.247, 19.614], [3.619, 7.821, 24.524], [0.998, 5.269, 19.193], [3.618, 0.822, 24.518], [4.764, 7.797, 20.895], [8.866, 4.322, 24.522], [4.984, 4.322, 23.05], [7.004, 1.574, 16.07], [8.869, 7.821, 24.525], [8.818, 9.572, 22.568], [8.264, 5.949, 20.527], [6.098, 2.571, 22.765], [3.569, 6.071, 22.566], [6.427, 7.824, 24.576], [9.551, 3.704, 16.408], [0.845, 9.57, 22.763], [10.394, 8.02, 20.965], [4.986, 0.821, 23.048], [7.572, 9.571, 24.154], [6.098, 6.073, 22.762], [5.103, 8.766, 13.939], [8.088, 9.782, 15.191], [10.332, 7.598, 15.243], [9.075, 2.403, 19.291], [5.052, 3.698, 15.874], [2.493, 8.057, 13.76], [6.131, 0.106, 14.418], [2.843, 2.887, 14.924], [1.496, 9.193, 16.221], [0.306, 0.956, 14.942], [8.833, 8.6, 18.04], [7.336, 2.209, 20.513], [1.436, 3.54, 16.34], [2.076, 5.497, 12.079], [1.058, 5.284, 15.242], [7.4, 4.209, 20.826], [9.95, 9.638, 15.978], [2.646, 4.979, 17.375], [1.953, 9.074, 20.529], [9.171, 3.828, 13.394], [3.994, 2.731, 18.487], [4.605, 5.933, 16.799], [4.921, 5.783, 18.751], [6.731, 2.64, 18.438], [9.124, 7.542, 11.883], [10.373, 3.097, 13.483]]}, "run_times": ["melt and quench of 2 cells with the learned potential PET-MAD, 64 runs (170 atoms): 2,174 to 5,826 s each on 4 vCPUs (AMD EPYC, Intel Xeon).", "r²SCAN relaxation, 128 runs (170 atoms): 224 to 2,794 s each on 16 vCPUs (AMD EPYC, Intel Xeon).", "HSE06 single point, 4 runs (170 atoms): 547 to 1,471 s each on 16 vCPUs (AMD EPYC, Intel Xeon)."]}